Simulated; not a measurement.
{"formula": "Na4InIr3S8", "space_group": "R-3m", "property": "refractive index and optical absorption", "method": {"name": "r²SCAN by independent particles, moved to HSE06's gap, without excitons, local fields, phonons or spin–orbit coupling", "program": "dft", "known_error": "In our tests on 54 crystals with direct gaps over 1.2 eV, it missed the refractive index measured below the gap by 3% on average, while Abbe numbers were about a quarter too high, and absorption near the edge was often only half the measured."}, "notes": ["If p, d or f levels of Ir form a band edge, spin–orbit coupling mixes them, which can brighten a weak or forbidden transition, though not one that parity forbids, and can shrink the spread between polarisations.", "The onsets share the error of HSE06's gap. In our tests on nine compounds of Pd, Pt or Ir without moments, none an oxide, fluoride or chloride, HSE06 missed the measured gap by 0.3 eV on average, either way.", "Coordinates of k are in the reciprocal axes of the conventional cell.", "The remaining notes are on the crystal's structure and ground state.", "The gap in r²SCAN is typically 20 to 30% too narrow, by our tests."], "values": {"refractive_index_at_long_wavelengths": 2.67, "electronic_permittivity": 7.11, "refractive_index_at_589_nm": 2.9, "refractive_index_at_589_nm_by_polarisation": {"across c": 3.05, "along c": 2.57}, "birefringence_at_long_wavelengths": 0.39, "birefringence_at_589_nm": 0.482, "abbe_number": null, "onset_of_direct_absorption_at_1_per_μm_eV": 2.47, "onset_above_band_gap_eV": 0.27, "onset_of_direct_absorption_at_10_per_μm_eV": 2.98, "direct_absorption_at_589_nm_per_μm": 0, "efficiency_of_an_ideal_solar_cell_0.5_μm_thick_by_direct_absorption_percent": 12.9}, "structure": {"cell": {"a": 7.369, "c": 18.944}, "sites": [["Na", "3a", 0, 0, 0], ["Na", "9e", 0.5, 0, 0], ["In", "3b", 0, 0, 0.5], ["Ir", "9d", 0.5, 0, 0.5], ["S", "6c", 0, 0, 0.2278], ["S", "18h", 0.1556, 0.8444, 0.1002]], "relaxed_in": "r²SCAN", "starting_structure": "a calculated one from the Alexandria database"}, "ground_state": {"method": "r²SCAN", "program": "dft", "energy_above_hull_meV_per_atom": 28, "magnetic_order": "none"}, "notes_on_the_results": {"notes": ["Every transition is moved up by 0.90 eV, which makes the least direct gap 2.30 eV, as in HSE06. The band gap in HSE06 is 2.21 eV, and without phonons nothing is absorbed between the two. The calculated cell is nearly 4 copies of a smaller one, whose bands it folds together, so the least direct gap here may be an indirect gap of that smaller cell.", "The transition across r²SCAN's least direct gap, at the zone-boundary point k = (0, 0.5, 1) in this cell's folded zone, is weak: its Kane energy 2|p|²/m is 0.16 eV, as a mean over polarisations (0.10 across c and 0.29 along c). The first transition at that point whose mean Kane energy is 1 eV or more lies 1.77 eV higher.", "Some polarisation reaches 1 per μm at 2.33 eV, and at 2.51 eV all of them do, a spread of 0.18 eV. By axis, it is first reached at 2.51 eV across c and 2.33 eV along c.", "Up to 9 eV, the mean ε₂, smoothed by 0.1 eV, has peaks of 9.3 at 4.4 eV and 9.3 at 6.7 eV.", "The mean index rises by 0.2755 from 656 to 486 nm, for an Abbe number of 6.9, which doesn't count, since the crystal absorbs at or near those wavelengths.", "Sunlight (AM1.5G) offers 10.5 mA/cm² above the band gap of 2.21 eV, of which a film 500 nm thick on a mirror, with no reflection at its front, absorbs 7.4 by direct transitions. With only the radiative loss of a perfect absorber with that gap, a film's efficiency would be 12.9%."]}, "run_times": {"this_property": ["HSE06 single point (16 atoms, 4×4×4 k-mesh): 24 s on 16 vCPUs (Intel Xeon).", "r²SCAN single point with independent-particle optics (16 atoms, 4×4×4 k-mesh, 148 bands, k·p interpolation between the k-points): 37 s on 4 vCPUs (Intel Xeon).", "r²SCAN single point with independent-particle optics (16 atoms, 4×4×4 k-mesh, 1 k-point for the optics, 38 empty bands): 12 s on 4 vCPUs (Intel Xeon).", "Together these used 9.7 vCPU-minutes."]}}